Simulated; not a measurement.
{"molecule": "NHBr", "what": "The cross section and rate for the ionisation of bromohydridonitrogen by electrons, with its polarisability, in the gas", "formula": "HBrN", "about": "Each species is calculated as one molecule in vacuum, in its lowest form found. Molecules are chosen to fill series, and some have never been made.", "series": ["The ions of MHBr, in the gas", "The ions of NBrX, in the gas", "The ions of NHX, in the gas", "The ions of NHₙBr, in the gas", "The ions of NH₂₋ₙBrₙ, in the gas", "The ions of NHBrₙ, in the gas"], "method": {"structure": "The lowest form found of the neutral, a doublet, from starts that the learned potential OrbMol-v2 proposed. It was relaxed in ωB97X-D3(BJ), in PySCF.", "cross_section": "The binary-encounter-Bethe (BEB) model of Kim and Rudd (Phys. Rev. A 50, 3954), a formula with no fitted constant, on the binding and kinetic energies of Hartree–Fock orbitals from PySCF 2.15.1. Those are in def2-TZVP. The level with the largest share (73%) of the orbital that ωB97X-D3(BJ)'s ion lacks is moved to ωB97M-V's vertical ionisation energy, as is any that lies above that, and the others keep Hartree–Fock's energies, which are often too deep. The rates depend strongly on those levels, so they're rougher than the peak. It's the total over all the ions that a collision gives, but leaves out excitation followed by autoionisation. Orbitals of like energies are listed together. Atoms beyond Ne have that basis uncontracted, and SBKJC core potentials, after Huo and Kim (Chem. Phys. Lett. 319, 576). Ionisation from those cores is left out.", "on_G₀W₀'s_levels": "The same sum, on ωB97X-D3(BJ)'s orbitals in that basis, with their binding energies from PySCF's G₀W₀ (density-fitted, by analytic continuation), and with no level moved. Each estimates a band of the photoelectron spectrum, without spin–orbit coupling, though beyond about 20 eV a real band often breaks up into satellites. Levels that DFT puts deeper than 40 eV only keep DFT's energies, and are marked so. A level's make-up is Löwdin's, in the free atoms' orbitals. Each spin has levels of its own, which only roughly stand for the ion's multiplets.", "dipole_and_polarisability": "ωB97M-V without its VV10 term, in PySCF, with all electrons in x2c-TZVPPall and diffuse functions. The polarisability is the electronic part alone, from the dipole in small static fields."}, "checks_against_measurements": ["On 13 measured peak cross sections of main-group molecules (etchants, CO2 and halides of Si, Ga, Ge and Sn), BEB on Hartree–Fock's levels is off by a mean of 1.54 Å² (20.6%), and it misses the limits that were set beforehand (20% in values, 50% in their differences, and 85% of those with the right sign). Its mean signed error is -9.8%, and its largest is 3.71 Å². Its differences between related molecules are 38% off, and 10 of the 11 that are clearly not zero have the right sign. On those 13, BEB on G₀W₀'s levels is off by 22.7%, and misses the limits too. On 7 more (alcohols, oxides of nitrogen and C2H2), which are too few to judge, the two are off by 12.5% and 20.6%, or 16.1% and 19.5% with a rough value for SiMe4.", "The rates, and the cross sections away from the peak, aren't checked.", "On 240 measured photoelectron bands up to 20 eV, of 50 small closed-shell molecules with no metal (matched in order), G₀W₀ is off by a mean of 0.24 eV (1.6%) and at most 1.0 eV, which passes the limit of 3% that was set beforehand. On 58 measured first bands of closed shells, many with heavy atoms, G₀W₀ is off by a mean of 0.15 eV (1.3%) and at most 0.5 eV, which passes the limit of 3% that was set beforehand. Radicals' aren't checked.", "On 16 measured polarisabilities (of hydrides, halides, three metallocenes and OsO4), ωB97M-V is off by a mean of 0.31 Å³ (3.6%), which passes the limit of 6% that was set beforehand, as do its trends. It had no case like this one, so this counts as unchecked."], "doubts": ["Some of these results are doubtful; see the notes after them."], "vertical_ionisation_energy_eV": {"ωB97M-V": 10.4, "PBE0-D3(BJ)": 10.46, "r²SCAN-D4": 10.4, "B2GP-PLYP-D3(BJ)": 10.29, "CCSD(T)": 10.16}, "Hartree–Fock_orbitals_[binding_eV,kinetic_eV,electrons]": [[10.9, 27.3, 1], [11.2, 25.8, 2, "moved to the ionisation energy"], [12.1, 18.0, 1], [13.7, 31.9, 1], [14.6, 35.6, 1], [16.3, 41.7, 1], [16.7, 33.6, 1], [17.6, 36.7, 1], [25.4, 33.9, 1], [26.7, 27.1, 1], [31.6, 29.8, 1], [33.8, 43.0, 1], [425.7, 602.3, 2]], "BEB_cross_section_Å²": {"12 eV": 0.283, "15 eV": 1.06, "20 eV": 2.44, "30 eV": 4.27, "50 eV": 5.72, "70 eV": 5.97, "100 eV": 5.74, "200 eV": 4.48, "500 eV": 2.59, "1000 eV": 1.56}, "its_peak": {"eV": 70, "Å²": 5.97}, "BEB_rate_coefficient_for_Maxwellian_electrons_m³_per_s": {"kT = 2 eV": {"value": 1.6e-16, "with_the_methods'_highest_and_lowest_ionisation_energies": [1.6e-16, 1.8e-16]}, "kT = 3 eV": {"value": 1.4e-15, "with_the_methods'_highest_and_lowest_ionisation_energies": [1.3e-15, 1.4e-15]}, "kT = 5 eV": {"value": 8.7e-15, "with_the_methods'_highest_and_lowest_ionisation_energies": [8.6e-15, 9.1e-15]}, "kT = 10 eV": {"value": 4.4e-14, "with_the_methods'_highest_and_lowest_ionisation_energies": [4.3e-14, 4.5e-14]}}, "on_G₀W₀'s_levels": {"G₀W₀_levels_[binding_eV,kinetic_eV,electrons,make-up]": [[10.5, 35.3, 1, "59% Br 4p, 41% N 2p"], [10.6, 30.7, 1, "66% Br 4p, 25% N 2p"], [10.9, 28.7, 1, "74% Br 4p"], [12.1, 19.9, 1, "83% Br 4p"], [13.1, 32.3, 1, "46% Br 4p, 43% N 2p"], [13.7, 33.6, 2, "53% N 2p, 40% Br 4p"], [15.8, 32.9, 1, "48% N 2p, 31% Br 4p"], [16.2, 34.6, 1, "52% N 2p, 27% Br 4p"], [22.8, 35.7, 1, "44% Br 4s, 29% N 2s"], [23.6, 33.2, 1, "54% Br 4s, 24% N 2s"], [27.8, 30.3, 1, "45% Br 4s, 35% N 2s"], [28.7, 36.0, 1, "44% N 2s, 35% Br 4s"], [394.0, 601.6, 2, "100% N 1s", "DFT's"]], "BEB_cross_section_Å²": {"12 eV": 0.23, "15 eV": 1.03, "20 eV": 2.52, "30 eV": 4.48, "50 eV": 6.05, "70 eV": 6.33, "100 eV": 6.09, "200 eV": 4.75, "500 eV": 2.74, "1000 eV": 1.65}, "its_peak": {"eV": 70, "Å²": 6.33}, "BEB_rate_coefficient_for_Maxwellian_electrons_m³_per_s": {"kT = 2 eV": 1.5e-16, "kT = 3 eV": 1.3e-15, "kT = 5 eV": 8.8e-15, "kT = 10 eV": 4.5e-14}, "agreement": "Its first level, at 10.47 eV, is within 1% of ωB97M-V's vertical ionisation energy without its spin–orbit shift. Its peak is 6% above that on Hartree–Fock's levels, and its rate at kT = 3 eV is 2% below theirs."}, "in_ωB97M-V": {"dipole_moment_D": 1.4, "mean_polarisability_Å³": 4.84}, "atoms_in_ωB97X-D3(BJ)_Å": "N 0.000 0.000 0.000; H -0.187 0.262 0.976; Br 1.445 -1.092 0.151", "notes_on_the_results": {"doubts": ["In the reference determinant of CCSD(T), NHBr⁺ at the neutral's structure is a mixture of spins (⟨S²⟩ is 0.53, against 0.00 for a pure singlet), which makes CCSD(T) less sure."]}, "run_times": ["ωB97X-D3(BJ) relaxations of a neutral species, with its vibrations, and its single points in four functionals and with spin–orbit coupling, and its ions at that structure, its Hartree–Fock orbitals and its dipole in small fields, in PySCF (3 atoms): 124 s on 4 vCPUs (AMD EPYC).", "ωB97X-D3(BJ) single points of a neutral and its cation, with the neutral's Hartree–Fock orbitals and G0W0 levels, in PySCF (3 atoms): 22 s on 4 vCPUs (AMD EPYC)."]}